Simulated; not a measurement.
{"conductor": "TaC (rock salt)", "boundary": "Σ83 (119)[1-10] symmetric tilt boundary", "disorientation_deg": 17.9, "series": ["The resistance of grain boundaries in TaC (rock salt): symmetric tilt about [1-10]", "The resistance of the Σ83 (119)[1-10] symmetric tilt boundary in cubic conductors"], "method": "Landauer transmission at zero bias between two semi-infinite perfect crystals, from plane-wave PAW DFT in our DFT code, in r²SCAN, PBEsol, LAK (the meta-GGA of Lebeda, Aschebrock and Kümmel) and PBEsol+SOC (with spin–orbit coupling), all on one structure. The junction's potential comes from a slab of 223 atoms, with about 15 Å or more of each crystal, k-points that span 57 Å or more, Fermi–Dirac occupations at 300 K and no search for lower electronic states. Each crystal's potential comes from a bulk run of its own. The plane waves fade out smoothly around 390 eV in r²SCAN, 390 eV in PBEsol, 570 eV in LAK and 390 eV in PBEsol+SOC. The conductance per area, G, is averaged over the electrons' energies at 300 K, with the atoms at rest, and is summed over 517 inequivalent k-points in r²SCAN, which the program refined. With G₁ and G₂ the perfect crystals' ballistic conductances, the specific resistance is 1/G − (1/G₁ + 1/G₂)/2, a formula that takes the arriving electrons' directions to be randomised. 1 fΩ m² is 10⁻¹⁵ Ω m². In r²SCAN, PBEsol, LAK and PBEsol+SOC we left out the program's second self-consistent run, at 300 K and on refined k-points.", "structure_found_by": "The clean boundary is flat, ordered and at 0 K. 2,736 trials on interatomic potentials, ranked by the learned potential PET-MAD, proposed its forms, at the crystal's own composition. r²SCAN relaxed the best in a periodic bicrystal, whose boundaries are about 13 Å apart, and this is the lowest that ended soundly, or the simplest that ties with it. It was then set between two perfect crystals at r²SCAN's lattice, which were held at the offset of that bicrystal's grains, and r²SCAN relaxed the 25 Å between them again, in a slab with about 7 Å or more of each.", "tests": "On 15 ordered grain boundaries in 11 conductors, 25 Å of each crystal in the slab changed the resistance by at most 0.5%. Relaxing a region about 10 Å thicker around each of those boundaries changed its resistance by at most 2%. As a second code, SIESTA with TBtrans repeated 200 of our smaller ordered boundaries in PBEsol, on the same structures and by the same formula. Of those, 95 had a guest, and 183 were drawn at random. It gave no result on 2 more. Our DFT code's whole resistance differed from SIESTA's by a median 1.3%, and by at most 20%.", "lab_check": "We found no usable measurement of the resistance of a boundary or fault in such a compound. On elemental metals' clean boundaries this method missed its lab check, as in earlier studies, since real polycrystals resisted up to several times as much.", "doubts": ["Some of these results are doubtful; see the notes after them."], "results": {"r²SCAN": {"specific_resistance_fOhm_m2": 1.77, "conductance_per_fOhm_m2": 0.3573, "perfect_crystal's_ballistic_conductance_per_fOhm_m2": 0.974, "percent_of_channels_reflected": 63.3, "program's_estimate_of_the_k_sum's_error_in_the_conductance_percent": 0.8}, "PBEsol": {"specific_resistance_fOhm_m2": 1.73, "conductance_per_fOhm_m2": 0.3628, "perfect_crystal's_ballistic_conductance_per_fOhm_m2": 0.974, "percent_of_channels_reflected": 62.8, "program's_estimate_of_the_k_sum's_error_in_the_conductance_percent": 0.8}, "LAK": {"specific_resistance_fOhm_m2": 1.74, "conductance_per_fOhm_m2": 0.362, "perfect_crystal's_ballistic_conductance_per_fOhm_m2": 0.977, "percent_of_channels_reflected": 63.0, "program's_estimate_of_the_k_sum's_error_in_the_conductance_percent": 0.8}, "PBEsol+SOC": {"specific_resistance_fOhm_m2": 1.76, "conductance_per_fOhm_m2": 0.3577, "perfect_crystal's_ballistic_conductance_per_fOhm_m2": 0.97, "percent_of_channels_reflected": 63.1, "program's_estimate_of_the_k_sum's_error_in_the_conductance_percent": 0.9}}, "range_across_methods_as_percent_of_their_mean": 2.4, "resistivity_that_one_such_boundary_across_a_line_every_10_nm_would_add_uOhm_cm": {"r²SCAN": 17.7, "PBEsol": 17.3, "LAK": 17.4, "PBEsol+SOC": 17.6}, "copper_calculated_likewise": {"boundary": "Σ5 (210)[001] symmetric tilt boundary", "specific_resistance_fOhm_m2": {"r²SCAN": 0.142, "PBEsol": 0.14, "LAK": 0.146}, "this_boundary's_over_that": {"r²SCAN": 12, "PBEsol": 12, "LAK": 12}}, "the_boundary": {"about": "In r²SCAN, for the clean boundary in the periodic bicrystal. A bond joins unlike atoms within 2.79 Å. An atom is disturbed if its neighbours lie, as a root mean square, over a tenth of the shortest bond from their places in either grain.", "lattice_constants_A": [4.462, 4.462, 4.462], "energy_J_m2": 2.034, "excess_volume_A3_per_A2": 0.53, "repeat's_area_A2": 45.3, "the_boundary's_plane_is": "no mirror or glide plane", "disturbed_atoms_per_nm2": 44.1, "net_bonds_missing_per_nm2": 15.4, "shortest_distances_A": {"bicrystal": {"C–C": 1.44, "C–Ta": 2.06, "Ta–Ta": 2.89}, "bulk": {"C–C": 3.16, "C–Ta": 2.23, "Ta–Ta": 3.16}}}, "its_electrons": {"method": "r²SCAN", "percent_reflected_at_0.15_eV_below_the_Fermi_level_at_it_and_0.15_eV_above": [64, 63, 62], "least_and_most_Bader_charge_e": {"between_the_crystals": {"C": [-2.04, -1.14], "Ta": [1.43, 2.04]}, "in_the_lower_crystal": {"C": -2.01, "Ta": 2.01}}}, "structure": {"repeat_in_the_plane_A": [[3.155, 0.0, 0.0], [1.5775, 14.3718, 0.0]], "lower_crystal": {"fills_the_heights_below_A": 0.661, "vectors_A": [[-3.155, 0.0, 0.0], [1.5775, -14.3718, 0.0], [0.0, 3.1168, 0.4898]], "atoms_A": [["Ta", 3.155, 9.874, 3.967], ["C", 3.155, 12.644, 6.66]]}, "atoms_between_A": [["C", 3.155, 3.993, 0.75], ["Ta", 1.578, 5.551, 1.049], ["C", 3.155, 7.115, 1.247], ["Ta", 1.578, 8.668, 1.552], ["C", 3.155, 10.227, 1.751], ["Ta", 1.578, 11.773, 2.029], ["C", 3.155, 13.334, 2.242], ["Ta", 3.155, 0.519, 2.507], ["C", 1.578, 2.087, 2.713], ["Ta", 3.155, 3.651, 2.958], ["C", 1.578, 5.211, 3.217], ["Ta", 3.155, 6.775, 3.449], ["C", 1.578, 8.325, 3.747], ["Ta", 3.155, 9.888, 3.963], ["C", 1.578, 11.433, 4.254], ["Ta", 3.155, 12.992, 4.439], ["C", 3.155, 0.175, 4.701], ["Ta", 1.578, 1.736, 4.888], ["C", 3.155, 3.301, 5.158], ["Ta", 1.578, 4.877, 5.386], ["C", 3.155, 6.434, 5.672], ["Ta", 1.578, 7.99, 5.935], ["C", 3.155, 9.541, 6.191], ["Ta", 1.578, 11.088, 6.478], ["C", 3.155, 12.639, 6.693], ["Ta", 1.578, 14.195, 6.876], ["C", 1.578, 1.399, 7.092], ["Ta", 3.155, 2.961, 7.348], ["C", 1.578, 4.531, 7.551], ["Ta", 3.155, 6.071, 7.89], ["C", 1.578, 7.647, 8.153], ["Ta", 3.155, 9.218, 8.4], ["C", 1.578, 10.751, 8.71], ["Ta", 3.155, 12.314, 8.937], ["C", 1.578, 13.857, 9.094], ["Ta", 1.578, 1.023, 9.308], ["C", 3.155, 2.613, 9.505], ["Ta", 1.578, 4.193, 9.699], ["C", 3.155, 5.772, 10.067], ["Ta", 1.578, 7.397, 10.256], ["C", 3.155, 8.842, 10.725], ["Ta", 1.578, 10.375, 10.829], ["C", 3.155, 11.944, 11.271], ["Ta", 1.578, 13.538, 11.305], ["C", 1.578, 0.755, 11.429], ["Ta", 3.155, 2.365, 11.614], ["C", 1.578, 3.789, 11.959], ["Ta", 3.155, 5.224, 12.075], ["C", 1.578, 6.293, 13.302], ["Ta", 1.578, 0.552, 13.53], ["Ta", 3.155, 11.883, 13.614], ["C", 1.578, 13.474, 13.553], ["C", 1.578, 10.354, 13.824], ["C", 1.578, 7.334, 14.291], ["Ta", 3.155, 8.955, 14.407], ["Ta", 3.155, 5.691, 14.915], ["C", 1.578, 4.16, 15.117], ["Ta", 3.155, 2.711, 15.353], ["C", 1.578, 1.08, 15.578], ["Ta", 1.578, 13.832, 15.811], ["C", 3.155, 12.272, 15.937], ["Ta", 1.578, 10.768, 16.234], ["C", 3.155, 9.179, 16.456], ["Ta", 1.578, 7.607, 16.742], ["C", 3.155, 6.076, 17.025], ["Ta", 1.578, 4.538, 17.325], ["C", 3.155, 2.944, 17.489], ["Ta", 1.578, 1.355, 17.704], ["C", 1.578, 14.198, 17.993], ["Ta", 3.155, 12.654, 18.204], ["C", 1.578, 11.09, 18.438], ["Ta", 3.155, 9.515, 18.608], ["C", 1.578, 7.974, 18.937], ["Ta", 3.155, 6.423, 19.202], ["C", 1.578, 4.858, 19.486], ["Ta", 3.155, 3.278, 19.713], ["C", 1.578, 1.733, 19.945], ["Ta", 3.155, 0.182, 20.187], ["C", 3.155, 12.976, 20.398], ["Ta", 1.578, 11.417, 20.674], ["C", 3.155, 9.865, 20.874], ["Ta", 1.578, 8.33, 21.187], ["C", 3.155, 6.758, 21.398], ["Ta", 1.578, 5.196, 21.657], ["C", 3.155, 3.633, 21.89], ["Ta", 1.578, 2.076, 22.168], ["C", 3.155, 0.513, 22.374], ["Ta", 3.155, 13.325, 22.613], ["C", 1.578, 11.768, 22.851], ["Ta", 3.155, 10.22, 23.12], ["C", 1.578, 8.656, 23.346], ["Ta", 3.155, 7.095, 23.612], ["C", 1.578, 5.54, 23.856], ["Ta", 3.155, 3.979, 24.083], ["C", 1.578, 2.421, 24.355], ["Ta", 3.155, 0.861, 24.561], ["C", 3.155, 13.676, 24.836], ["Ta", 1.578, 12.112, 25.03], ["C", 3.155, 10.562, 25.331], ["Ta", 1.578, 8.993, 25.52], ["C", 3.155, 7.445, 25.826]], "upper_crystal": {"fills_the_heights_above_A": 25.922, "vectors_A": [[3.155, 0.0, 0.0], [-1.5775, 14.3718, 0.0], [0.0, -3.1168, 0.4898]], "atoms_A": [["Ta", 1.578, 4.498, 17.229], ["C", 1.578, 1.728, 19.923]]}}, "notes_on_the_results": {"doubts": ["In the transmission's longer slab r²SCAN leaves a force of 0.36 eV/Å on a relaxed atom."]}, "run_times": ["r²SCAN relaxation between two leads, in our DFT code (159 atoms): 602 s on 32 vCPUs (AMD EPYC 9755).", "r²SCAN transmission in our DFT code (223 atoms): 4,370 s on 32 vCPUs (AMD EPYC 9755).", "PBEsol transmission in our DFT code (223 atoms): 232 s on one H100.", "LAK transmission in our DFT code, in which at least one calculation stopped for want of memory: 145 s on 32 vCPUs (AMD EPYC 9755).", "LAK transmission in our DFT code (223 atoms): 303 s on one H100.", "PBEsol+SOC transmission in our DFT code (223 atoms): 1,693 s on one H100."]}